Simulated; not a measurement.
{"formula": "SrRh2Zn2", "space_group": "I4/mmm", "property": "Bader charges", "method": {"name": "r²SCAN, with Bader's analysis of the density", "program": "our DFT code", "known_error": "In our tests on over 100 crystals, our DFT code's and VASP's mean charges of an element differed by 0.01 e in the median, and by about 0.3 e at most, in perchlorates, where our DFT code's match a calculation with all the electrons."}, "notes": ["A Bader charge is not an oxidation state: in a salt it's usually smaller, and in an alloy it also counts how the atoms share the space.", "Our own script averages the atoms' charges, and gives any maximum of the density on a bond between two like atoms of a non-metal or metalloid to those atoms.", "Electrons between the atoms, as in an electride, count as an atom's unless the density has a maximum there."], "structure": {"cell": {"a": 4.296, "c": 10.255}, "sites": [["Sr", "2a", 0, 0, 0], ["Rh", "4e", 0, 0, 0.3788], ["Zn", "4d", 0, 0.5, 0.25]], "relaxed_in": "r²SCAN", "starting_structure": "a calculated one from the Alexandria database"}, "values": {"mean_charges_e": {"Sr": 1.39, "Rh": -0.87, "Zn": 0.18}, "mean_basin_volumes_Å3": {"Sr": 18.0, "Rh": 23.1, "Zn": 15.2}}, "ground_state": {"method": "r²SCAN", "program": "our DFT code", "energy_above_hull_meV_per_atom": 86, "magnetic_order": "none"}, "run_times": {"this_property": ["Our DFT code, r²SCAN single point with Bader charges (5 atoms, 972 k-points): 12 s on 4 vCPUs (AMD EPYC)."]}}